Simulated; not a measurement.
{"material": "amorphous SiO₂/largely crystalline HfO₂ with an oxide layer of 75% Pm and 25% Sn", "family": "dipole layers between amorphous silica and largely crystalline hafnia", "design": {"dopant": "Sn", "codopant": "Pm", "share": 75}, "added_cations_1e14_per_cm2": {"Pm": 5.44, "Sn": 1.81}, "method": "Learned potentials made this structure. NEP89 quenched the two films, and PET-MAD relaxed them, and then, with every mass set to 25 u, melted the middle of the stack at 5000 K, held it at 3200 K for 4.5 ps, cooled it to 1400 K in 9 ps and then to 100 K, and relaxed it. r²SCAN in our DFT code at 500 eV (PAW, Γ point, dipole correction) then relaxed it for up to 12 steps, towards 0.12 eV/Å. Atoms tagged 0 stayed where the potentials put them, and those tagged 2 moved as one body. The undoped stacks' and crystalline oxides' values were calculated beforehand in our DFT code, with the same PAW files. A threshold shift is the vacuum step of a blank, which is the same stack with a layer of HfO₂, less this stack's. The learned potential is poor for open 4f shells, so it melted La in place of Pm, and only the DFT relaxation tells the two apart. There Pm is trivalent, with its 4f electrons held in the core, so their levels are left out of the gap.", "check_against_measurements": "This method missed its check: for six elements, differences between mean shifts were 0.32 V off, where 0.25 was allowed and predicting no change gives 0.44. That supports a large change's direction, and not its size. The other quantities are unchecked. No measured shift was compared for Pm. No measured shift was compared for Sn.", "limits": "There is no silicon channel, gate metal or fixed charge, and the layer was put at the interface by hand. The potentials have no explicit long-range electrostatics. PET-MAD's energies favour large dipoles more than r²SCAN's do, so it probably exaggerates differences between layers. The slab's free faces can set its gap. The melt's height is fixed by an assumed volume for each oxide, which the added thickness mostly repeats.", "note": "This is one small glass. Its step scatters from glass to glass by 0.6 to 1.2 V, depending on the layer, so only the mean of many is a prediction. A state's shares are as our DFT code divides it among the atoms, and another division would give other shares.", "caution": "Some of these results are doubtful; see the notes after them.", "zero_of_the_shifts": "The blank only adds HfO₂ to HfO₂, which should shift nothing, yet its vacuum step lies 0.26 ± 0.05 V from that of the stack with no layer, for an unknown cause. So the zero of these shifts is unsure by about that much, and those from the blank were mostly more negative than the measured ones.", "threshold_shift_of_all_cells_V": {"mean": -0.425, "standard_error": 0.08, "cells": 123, "mean_from_the_stack_with_no_layer": -0.168}, "r2SCAN": {"vacuum_step_hafnia_less_silica_eV": -0.635, "slab_gap_eV": 4.137, "highest_filled_state_shares": {"Si": 0.0, "O": 0.96, "Hf": 0.04, "Pm": 0.0, "Sn": 0.0}, "lowest_empty_state_shares": {"Si": 0.05, "O": 0.62, "Hf": 0.06, "Pm": 0.05, "Sn": 0.22}, "threshold_shift_V": -0.613, "largest_force_left_eV_per_angstrom": 0.076, "dopants": {"Pm": {"effective_coordination_number": 5.98, "oxygen_bond_angstrom": 2.398, "share_of_its_oxygens_on_Si": 0.37, "share_of_its_oxygens_on_Hf": 0.7}, "Sn": {"effective_coordination_number": 4.78, "oxygen_bond_angstrom": 2.008, "share_of_its_oxygens_on_Si": 0.25, "share_of_its_oxygens_on_Hf": 0.5}}, "Si_O_Si_bridges": 41, "oxygens_on_one_Si": 14, "O_O_bonds": 0}, "structure_from_the_learned_potentials": {"cell_angstrom": [10.5, 10.5, 29.0], "elements": "Si O O O O O O Si O Si O O Si O Si Si O O O O O O O Si O Si Si Si O Si O O Si O Si O O O Si Si O O O O O O Si Si O O O O O O Si Si O O O O O Si Si O O O O Si O Si O Si Hf O O Hf O O Hf Hf Hf O O Hf O O Hf O O O O O O Hf Hf O O Hf O O O O O O O O Hf O O Hf O O Hf Hf O O Hf O O O O O O Hf O Hf O O O Hf O O O Hf Hf Hf Hf O O O O O Hf Hf O O Pm O O Pm Pm O Pm O Pm Sn O O O O O Pm O Sn O", "tags": "111010101010111010011001010101100011111010010110000111001101001101000001211112221112221121212212111211121112221221221211222121111212212121212222111111111111111111111", "positions_angstrom": [[8.423, 4.017, 11.52], [3.508, 10.329, 9.993], [9.173, 5.498, 11.774], [4.388, 4.452, 5.912], [4.559, 6.414, 10.223], [7.135, 4.186, 5.845], [1.565, 2.28, 12.322], [8.097, 5.47, 6.221], [6.029, 0.394, 15.685], [2.338, 1.19, 5.656], [5.99, 1.181, 9.647], [5.652, 2.505, 7.289], [5.724, 7.28, 9.432], [7.168, 6.568, 9.628], [8.094, 5.114, 16.739], [0.326, 8.301, 8.281], [10.018, 8.603, 14.439], [5.387, 7.601, 7.89], [7.51, 8.94, 6.823], [7.656, 9.879, 13.803], [4.919, 7.136, 12.914], [2.685, 3.723, 7.624], [7.8, 0.941, 7.414], [0.752, 3.004, 11.08], [9.202, 10.196, 5.268], [7.203, 9.804, 15.374], [0.176, 9.542, 5.599], [0.274, 5.73, 12.004], [9.549, 5.746, 5.52], [4.433, 1.161, 10.203], [0.572, 7.221, 11.403], [5.148, 8.707, 5.628], [6.307, 1.23, 8.061], [0.181, 9.492, 7.213], [2.384, 9.252, 10.308], [7.321, 4.09, 12.659], [9.731, 8.402, 9.459], [5.621, 5.856, 15.386], [7.371, 5.118, 8.935], [5.132, 10.328, 5.884], [7.228, 6.094, 17.826], [1.743, 5.409, 5.684], [5.978, 4.854, 8.126], [1.06, 4.614, 11.132], [0.517, 6.892, 7.491], [3.618, 2.188, 9.275], [4.572, 7.55, 11.431], [0.481, 6.482, 5.917], [0.49, 7.967, 5.132], [2.345, 2.781, 5.199], [3.814, 0.568, 5.339], [5.655, 8.484, 10.565], [1.814, 8.509, 8.996], [9.643, 2.91, 11.446], [2.765, 4.144, 6.054], [6.256, 7.944, 6.559], [7.776, 4.007, 10.012], [6.658, 8.275, 15.452], [8.501, 5.274, 7.796], [4.542, 1.518, 11.765], [6.557, 0.323, 5.221], [7.849, 10.387, 6.152], [9.217, 9.643, 13.462], [0.998, 9.7, 11.085], [1.267, 0.123, 5.027], [1.1, 2.463, 9.551], [5.297, 0.058, 7.51], [2.272, 2.344, 8.37], [1.971, 1.234, 7.24], [5.749, 4.013, 6.735], [7.004, 6.656, 5.941], [10.29, 8.577, 10.971], [9.972, 2.156, 23.538], [4.985, 3.082, 14.642], [4.505, 5.776, 18.018], [3.199, 3.949, 18.274], [9.797, 7.464, 19.974], [3.575, 3.905, 23.965], [2.132, 7.404, 22.443], [4.723, 5.653, 23.531], [5.964, 2.309, 16.246], [4.563, 2.439, 17.558], [4.586, 7.502, 19.852], [9.971, 5.656, 23.546], [5.972, 5.654, 21.946], [6.014, 0.403, 23.912], [1.153, 2.096, 19.889], [1.978, 3.877, 20.254], [8.823, 7.407, 23.973], [10.022, 0.523, 13.454], [8.826, 0.412, 23.973], [1.724, 0.237, 20.318], [8.824, 3.904, 23.968], [4.721, 9.151, 23.536], [0.645, 9.02, 19.871], [0.722, 9.149, 21.961], [9.747, 7.482, 17.149], [2.983, 7.259, 18.577], [1.84, 9.222, 15.52], [0.766, 3.907, 23.911], [7.177, 7.38, 20.259], [4.753, 3.824, 19.714], [8.527, 5.834, 15.376], [3.25, 9.152, 22.149], [4.072, 8.419, 17.234], [7.036, 1.817, 18.042], [5.642, 7.299, 16.864], [8.502, 2.157, 22.149], [0.766, 0.406, 23.911], [7.388, 7.406, 22.439], [6.998, 0.348, 20.369], [3.574, 7.404, 23.964], [9.973, 9.155, 23.548], [5.94, 5.552, 19.81], [8.501, 9.158, 22.162], [3.246, 5.654, 22.148], [8.487, 8.059, 18.588], [0.729, 2.155, 21.956], [7.388, 3.707, 16.327], [4.629, 0.323, 19.295], [0.72, 5.659, 21.959], [3.253, 2.153, 22.154], [6.015, 3.911, 23.911], [5.854, 1.944, 19.607], [3.575, 0.402, 23.967], [5.704, 9.223, 19.873], [1.641, 8.879, 18.092], [2.093, 2.195, 18.167], [1.793, 5.608, 18.238], [7.389, 0.407, 22.445], [1.956, 7.507, 20.313], [8.5, 5.657, 22.158], [6.014, 7.4, 23.907], [0.007, 9.232, 16.429], [7.386, 3.907, 22.439], [0.785, 1.642, 14.444], [4.721, 2.154, 23.544], [9.114, 8.93, 11.984], [5.975, 2.16, 21.961], [7.275, 4.138, 20.26], [0.765, 7.406, 23.921], [5.975, 9.15, 21.954], [2.137, 3.904, 22.438], [2.138, 0.403, 22.44], [2.784, 1.348, 14.566], [3.254, 4.439, 13.156], [9.25, 2.072, 17.303], [0.538, 0.76, 16.301], [9.923, 2.705, 19.373], [7.163, 6.26, 13.573], [0.618, 5.343, 15.878], [9.667, 9.74, 18.609], [3.068, 0.204, 17.0], [0.664, 5.89, 13.543], [2.057, 7.935, 13.744], [3.607, 2.504, 13.149], [10.446, 3.176, 15.249], [6.621, 8.757, 18.114], [3.104, 8.294, 11.443], [8.547, 10.14, 16.227], [2.767, 4.05, 16.28], [10.315, 5.205, 19.775], [9.428, 4.649, 17.56], [3.925, 4.944, 14.944], [2.746, 6.531, 15.286]]}, "structure_after_r2SCAN": {"cell_angstrom": [10.5, 10.5, 29.0], "elements": "Si O O O O O O Si O Si O O Si O Si Si O O O O O O O Si O Si Si Si O Si O O Si O Si O O O Si Si O O O O O O Si Si O O O O O O Si Si O O O O O Si Si O O O O Si O Si O Si Hf O O Hf O O Hf Hf Hf O O Hf O O Hf O O O O O O Hf Hf O O Hf O O O O O O O O Hf O O Hf O O Hf Hf O O Hf O O O O O O Hf O Hf O O O Hf O O O Hf Hf Hf Hf O O O O O Hf Hf O O Pm O O Pm Pm O Pm O Pm Sn O O O O O Pm O Sn O", "tags": "111010101010111010011001010101100011111010010110000111001101001101000001211112221112221121212212111211121112221221221211222121111212212121212222111111111111111111111", "positions_angstrom": [[8.301, 3.855, 11.458], [3.471, 10.266, 10.032], [8.993, 5.364, 11.778], [4.388, 4.452, 5.912], [4.45, 6.358, 10.146], [7.135, 4.186, 5.845], [1.422, 2.144, 12.248], [8.097, 5.47, 6.221], [5.689, 0.004, 15.509], [2.338, 1.19, 5.656], [5.972, 1.146, 9.643], [5.652, 2.505, 7.289], [5.661, 7.228, 9.434], [7.107, 6.515, 9.676], [7.88, 4.742, 16.486], [0.326, 8.301, 8.281], [9.783, 8.437, 14.226], [5.387, 7.601, 7.89], [7.51, 8.94, 6.823], [7.399, 9.686, 13.636], [4.783, 6.93, 12.858], [2.685, 3.723, 7.624], [7.8, 0.941, 7.414], [0.644, 2.925, 11.03], [9.202, 10.196, 5.268], [6.951, 9.514, 15.197], [0.176, 9.542, 5.599], [0.087, 5.634, 11.979], [9.549, 5.746, 5.52], [4.412, 1.104, 10.202], [0.395, 7.156, 11.442], [5.148, 8.707, 5.628], [6.307, 1.23, 8.061], [0.181, 9.492, 7.213], [2.328, 9.21, 10.347], [7.142, 3.865, 12.531], [9.694, 8.355, 9.406], [5.436, 5.553, 15.183], [7.365, 5.1, 8.929], [5.132, 10.328, 5.884], [6.997, 5.718, 17.537], [1.743, 5.409, 5.684], [5.978, 4.854, 8.126], [0.892, 4.547, 11.095], [0.517, 6.892, 7.491], [3.602, 2.127, 9.264], [4.451, 7.436, 11.408], [0.481, 6.482, 5.917], [0.49, 7.967, 5.132], [2.345, 2.781, 5.199], [3.814, 0.568, 5.339], [5.553, 8.397, 10.6], [1.797, 8.488, 9.008], [9.536, 2.784, 11.363], [2.765, 4.144, 6.054], [6.256, 7.944, 6.559], [7.737, 3.915, 9.923], [6.511, 7.946, 15.255], [8.501, 5.274, 7.796], [4.483, 1.457, 11.757], [6.557, 0.323, 5.221], [7.849, 10.387, 6.152], [8.979, 9.532, 13.318], [0.92, 9.63, 11.09], [1.267, 0.123, 5.027], [1.068, 2.448, 9.504], [5.297, 0.058, 7.51], [2.272, 2.344, 8.37], [1.971, 1.234, 7.24], [5.749, 4.013, 6.735], [7.004, 6.656, 5.941], [10.191, 8.538, 10.934], [9.666, 1.644, 23.26], [4.771, 2.868, 14.54], [4.242, 5.37, 17.698], [2.915, 3.502, 18.016], [9.554, 6.931, 19.702], [3.269, 3.393, 23.687], [1.826, 6.892, 22.165], [4.417, 5.141, 23.253], [5.74, 1.932, 16.032], [4.316, 2.055, 17.298], [4.323, 7.067, 19.539], [9.665, 5.144, 23.269], [5.666, 5.142, 21.668], [5.708, -0.109, 23.634], [0.869, 1.615, 19.615], [1.685, 3.403, 19.981], [8.517, 6.895, 23.696], [9.758, 0.427, 13.382], [8.52, -0.1, 23.695], [1.426, -0.249, 20.057], [8.518, 3.392, 23.69], [4.415, 8.639, 23.259], [0.389, 8.531, 19.602], [0.416, 8.637, 21.684], [9.567, 7.12, 16.833], [2.734, 6.864, 18.246], [1.589, 9.056, 15.293], [0.46, 3.395, 23.633], [6.902, 6.836, 19.996], [4.402, 3.418, 19.46], [8.341, 5.454, 15.13], [2.944, 8.64, 21.871], [3.897, 8.15, 17.054], [6.805, 1.455, 17.807], [5.434, 6.991, 16.653], [8.196, 1.645, 21.871], [0.46, -0.106, 23.633], [7.082, 6.894, 22.162], [6.706, -0.107, 20.096], [3.268, 6.892, 23.686], [9.667, 8.643, 23.27], [5.652, 5.104, 19.548], [8.195, 8.646, 21.884], [2.94, 5.142, 21.87], [8.263, 7.52, 18.339], [0.423, 1.643, 21.678], [7.209, 3.316, 16.103], [4.354, -0.068, 19.009], [0.414, 5.147, 21.682], [2.947, 1.641, 21.877], [5.709, 3.399, 23.634], [5.634, 1.582, 19.374], [3.269, -0.11, 23.69], [5.412, 8.837, 19.582], [1.407, 8.499, 17.825], [1.911, 1.718, 17.954], [1.511, 5.187, 17.964], [7.083, -0.105, 22.167], [1.69, 6.993, 20.002], [8.194, 5.145, 21.88], [5.708, 6.888, 23.629], [-0.256, 8.956, 16.245], [7.08, 3.395, 22.162], [0.598, 1.385, 14.427], [4.415, 1.642, 23.266], [8.931, 8.943, 11.794], [5.669, 1.648, 21.683], [6.869, 3.548, 19.972], [0.459, 6.894, 23.643], [5.669, 8.638, 21.676], [1.831, 3.392, 22.161], [1.832, -0.109, 22.163], [2.606, 1.065, 14.461], [3.11, 4.273, 13.034], [8.963, 1.828, 17.053], [0.242, 0.498, 16.227], [9.697, 2.348, 19.078], [6.917, 5.942, 13.463], [0.358, 5.05, 15.739], [9.389, 9.24, 18.399], [2.889, -0.153, 16.814], [0.519, 5.741, 13.511], [1.88, 7.656, 13.673], [3.389, 2.321, 13.101], [10.208, 2.925, 15.156], [6.444, 8.361, 17.906], [2.99, 8.203, 11.481], [8.281, 9.925, 16.044], [2.436, 3.684, 16.014], [10.283, 4.784, 19.466], [9.2, 4.343, 17.362], [3.68, 4.717, 14.867], [2.526, 6.313, 15.318]]}, "notes_on_the_results": {"known_limit": "Where our DFT code holds a lanthanide's 4f shell in the core, it uses pslibrary's PAW files with an added f projector. That projector was set by agreement with VASP, so a repeat in VASP isn't wholly independent. "}, "run_times": ["melt and quench of 2 cells with the learned potential PET-MAD, 64 runs (165 atoms): 2,199 to 6,314 s each on 4 vCPUs (AMD EPYC, Intel Xeon).", "r²SCAN relaxation in our DFT code, 126 runs (165 atoms): 157 to 1,215 s each on 16 vCPUs (AMD EPYC, Intel Xeon).", "HSE06 single point in our DFT code, 4 runs (165 atoms): 413 to 1,012 s each on 16 vCPUs (AMD EPYC, Intel Xeon)."]}